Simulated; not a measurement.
{"formula": "YBiCu2O2S2", "space_group": "P4mm", "property": "electric field gradients and quadrupole couplings", "method": {"name": "r²SCAN", "program": "dft", "known_error": "In our tests on 74 crystals, 83 quadrupole couplings of various elements lay typically 10% from the measured ones, and within 25% four times in five, though small ones can be far off."}, "notes": ["The gradients are for atoms at rest. Vzz is the tensor's principal value of largest size. A coupling is the size of eQVzz/h, for the isotope's tabulated quadrupole moment Q (Stone, IAEA, INDC(NDS)-0833, 2021, and for Bi arXiv:2503.19488). A site's number counts its element's sites in the structure's order. The gradients are calculated with harder PAW data than usual, which can change the gradients at elements other than Bi by about a tenth.", "Spin–orbit coupling is left out, which can move the gradients at and beside Bi. In our tests it moved some heavy elements' by next to nothing, and Bi's in Bi₂Se₃ by over half.", "The remaining notes are on the crystal's structure and ground state.", "r²SCAN binds monovalent Cu in oxides too weakly against divalent Cu and the metal, by about 0.1 eV for each Cu atom in our test against measurement. So it makes Cu₂O unstable against CuO and Cu, though the real one is stable.", "r²SCAN puts Cu's and Ag's filled d levels too high, so such a compound's gap is typically 0.6 to 1.1 eV too narrow, and can close.", "With spin–orbit coupling a gap in r²SCAN is usually too narrow, so it needn't be nearer the real one than the gap without."], "caution": "Some of these results are doubtful; see the notes after them.", "values": {"sites": {"Y": {"Vzz_1e21_V_per_m2": 4.54, "asymmetry": 0.0}, "Bi": {"Vzz_1e21_V_per_m2": -17.3, "asymmetry": 0.0, "Vzz_axis": "along c", "isotope": "209Bi", "quadrupole_coupling_size_MHz": 177, "highest_NQR_line_MHz": 29.5}, "Cu": {"Vzz_1e21_V_per_m2": -0.91, "asymmetry": 0.97, "isotope": "63Cu", "quadrupole_coupling_size_MHz": 4.82, "highest_NQR_line_MHz": 2.76}, "O": {"Vzz_1e21_V_per_m2": -4.37, "asymmetry": 0.54, "isotope": "17O", "quadrupole_coupling_size_MHz": 2.7, "highest_NQR_line_MHz": 0.772}, "S1": {"Vzz_1e21_V_per_m2": 1.08, "asymmetry": 0.0, "isotope": "33S", "quadrupole_coupling_size_MHz": 1.81, "highest_NQR_line_MHz": 0.905}, "S2": {"Vzz_1e21_V_per_m2": -1.15, "asymmetry": 0.0, "isotope": "33S", "quadrupole_coupling_size_MHz": 1.94, "highest_NQR_line_MHz": 0.968}}}, "structure": {"cell": {"a": 3.826, "c": 8.506}, "sites": [["Y", "1a", 0, 0, 0], ["Bi", "1b", 0.5, 0.5, 0.285], ["Cu", "2c", 0.5, 0, 0.6555], ["O", "2c", 0.5, 0, 0.1411], ["S", "1a", 0, 0, 0.4923], ["S", "1b", 0.5, 0.5, 0.8301]], "relaxed_in": "r²SCAN", "starting_structure": "a calculated one from the Open Quantum Materials Database"}, "ground_state": {"method": "r²SCAN", "program": "dft", "energy_above_hull_meV_per_atom": 25, "magnetic_order": "none"}, "notes_on_the_results": {"notes": ["By Löwdin's projections, Bi's p orbital along the axis of Vzz holds 0.64 electrons, and the two across it 0.56 each on average. These counts move charge from anions to cations, so they compare only between sites with like neighbours, and to about 0.03 electron. In our tests an imbalance of under 0.2 electron followed the gradient poorly.", "Where the asymmetry is near 1, Vzz's sign and axis say little."]}, "run_times": {"this_property": ["r²SCAN single point with electric field gradients (8 atoms, 294 k-points, 800 eV cutoff): 13 s on 4 vCPUs (AMD EPYC).", "r²SCAN single point (8 atoms, 294 k-points): 9 s on 4 vCPUs (AMD EPYC).", "Together these used 88 vCPU-seconds."]}}